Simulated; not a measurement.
{"subject": "A step of wet etching: the Ge–Ge bond of Ge(OH)₃–GeH₃, attacked in water by H₂O₂ with HCl, as an oxidant, with 3 further water molecules", "context": "The cluster is a free molecule that stands for one site of germanium, with no lattice to hold it. The etchant is met in the SC-2 clean. Clusters and etchants are crossed systematically, so this needn't be a workable etch, and one step's rate isn't a film's etch rate.", "cluster_smiles": "[OH][Ge:1]([OH])([OH])[GeH3:2]", "etchant_smiles": "[OH:3][OH:4].Cl", "numbered_atoms": "1 is the centre, 2 leaves it, and 3 or an atom like it attacks, and parts from 4. Protons on N, O, S and halogens are free to move, so the names are of the starting forms.", "total_charge": 0, "method": {"search": "A learned potential (OrbMol-v2), with a correction for the solvent that we fitted to DFT, searched at random for the complexes, intermediates and saddles, with protons passing directly or by way of the other molecules. It kept only paths on which the named etchant breaks the named bond, though a water may bind the centre too, and which leave the cluster's other bonds whole. So an attack by another of the molecules, on another bond or on a capping group may be faster. Most of that search ran on a quicker network that we taught to copy the potential, which then refined the lowest. A further search sought only a 1,2-shift, in which the oxidant's O binds one end of the bond, and the other end moves on to it as the oxidant splits. All structures are closed shells, so no path by way of radicals, or of the solid's own electrons and holes, was searched.", "structures_and_vibrations": "B3LYP-D4 in PySCF, in a C-PCM continuum of water with SMD's radii (but at least 2 Å for metals), then converged the lowest candidates, followed each saddle downhill to both its ends by relaxations in short steps, and gave the vibrations, by differences of its forces. Its basis is def2-SVP on H to F, and def2-TZVP on heavier atoms without the main groups' f functions, with diffuse functions on N, chalcogens and halogens. Every structure, vibration and energy here is from DFT or beyond. ", "energies": "Final energies are single points by PySCF, in the def2-TZVPD basis with density fitting, in SMD's continuum of water at 25 °C, with SMD18's radii for Br and I and at least 2 Å for each metal. Elements past Kr have def2's scalar-relativistic core potentials, and there is no other relativity, no spin–orbit coupling and no counterpoise correction. The second continuum is C-PCM, with 1.2 times the van der Waals radii (1.32 Å for H, and at least 2.4 Å for metals) and no surface tensions. The values in a vacuum are on the same structures. There most ions with two or more negative charges don't bind their last electrons, which only the basis holds in. CCSD(T) is a composite estimate of its basis limit in a vacuum, with ωB97M-V's solvation energy added: Hartree–Fock in quadruple zeta, MP2's correlation extrapolated from triple and quadruple zeta (both by PySCF), and Psi4's DLPNO-CCSD(T) less its local MP2 in triple zeta, with its normal cut-offs, but for a tight one on pairs and looser ones on triples. The bases are jun-cc-pV(n+d)Z for H, B to F and Al to Cl, cc-pwCVnZ for the d block, and aug-cc-pwCVnZ less its highest diffuse shell for the heavier p block, with core potentials from Cu on. The d block's outer cores and the heavier p block's d shells are correlated, and other cores are frozen. On 14 small reactions of ours, the local approximation was 0.014 eV (0.6% of their mean size) from canonical CCSD(T) on average, and at most 0.04 eV (3%), and bound every complex a little too weakly.", "charges_and_bond_orders": "Charges, Wiberg's bond orders (both in intrinsic atomic orbitals) and frontier levels are ωB97M-V's in SMD. Atoms are numbered by their lines in that point's own structure, and angles are in degrees.", "free_energies": "A free energy adds to each method's energy the zero-point and thermal terms of a rigid rotor and harmonic oscillator, with Grimme's free-rotor entropy for soft modes, at 1 mol/L. Each state is the lowest arrangement that was found for it, with no symmetry number or entropy of conformers, so values are for one bond. Changes of conformer and of hydrogen bonds, the moves of protons away from an intermediate's centre or within the reactants' and products' complexes, and a metal's uptake of water are all taken to be fast.", "barriers_and_rates": "The barrier is the largest rise in free energy along the path, from the separate reactants, their complex, or any intermediate that is reached before that rise's top. B3LYP-D4, with estimated thermal terms, judges which minima off the path are so reached. But where such a minimum seemed deep enough to raise the barrier, and its way in lay within about 30 kJ/mol of that top, ωB97M-V at 25 °C settles it for all methods. Every method's barrier is along the path that is lowest by ωB97M-V, which needn't be its own lowest. Rates are Eyring's, with no tunnelling or recrossing. The continuum is that of pure water at 25 °C at every temperature, which is a rough stand-in for a hot or concentrated bath, and its own entropy is counted in the energy. Bringing molecules together costs a gas's entropy here, so a barrier from the separate reactants probably grows too fast with temperature, by roughly 15 kJ/mol in 100 K, and these rates give no reliable activation energy."}, "known_errors": "These calculations missed their check against measurements, in every method. On 31 measured rates of molecules in water, ωB97M-V's barriers are 13 kJ/mol (17%) off on average, which is over a hundredfold in rate. It orders 49 of 53 clearly different pairs of molecules' rates rightly, but its differences are about as far off as the measured ones are large. Against 19 etch rates of Si, Ge and their compounds, each taken as one site's barrier, it's 27 kJ/mol (30%) off, and orders only 16 of 21 clear pairs rightly, so it doesn't predict selectivities. Its 22 activation energies are 30 kJ/mol (51%) too low on average. No molecule tested an oxidation, fluoride's attack on Si, or any bond of Si or Ge but Si–O, and nothing tested HfO₂, ZrO₂, a low-k film or any III–V compound but AlN. For bonds of Ge, ωB97M-V rightly makes SiGe slower than Si in TMAH, but with a barrier 40 kJ/mol (46%) too high. That of Ge in H₂O₂ is 57 (83%) too high, which wrongly makes it slower than Si there, though it really etches far faster. In our oxidations by peroxides, ωB97M-V is on average 14 kJ/mol (about 12% of the barrier) above CCSD(T) at 100 highest saddles whose O–O is over 1.7 Å, by up to 49, but on average level with it at 292 shorter ones. So a barrier with a long O–O is probably too high, and its choice between two mechanisms with unlike O–O lengths is unreliable. The products' complex is the lowest oxidised form that was found, which may lie further steps beyond the last saddle. In our own tests, three new searches in place of the one, with an earlier and less thorough way of following them up, moved 102 barriers by 4 kJ/mol (6%) on average, 13 of them by over 10, and by at most 26. Converging and vibrating the structures again in a triple-zeta basis on every atom moved 21 smaller cases' barriers by 1.2 kJ/mol (1.4%) on average, and by at most 4. The forces leave out the grid's response. Adding it, on a finer grid, moved 34 structures' free energies by 0.3 kJ/mol on average (0.4% of a typical barrier), and by at most 3.", "separate_reactants": {"about": "The zero of every level is the cluster alone at 1 mol/L, and the etchant together with its waters at 1 mol/L, each in the continuum. That leaves out the coming together of Cl⁻, H₃O⁺ and H₂O₂ from a dilute bath, whose free energy is +42 kJ/mol by ωB97M-V at 1 mol/L, from three waters round each.", "cluster": {"centre": "Ge2", "centre's_charge": 1.37, "centre's_neighbours": [{"atoms": "Ge2–Ge5", "group": "GeH₃, which leaves", "length_ang": 2.442, "bond_order": 0.9, "charge": 0.26}, {"atoms": "Ge2–O1", "group": "OH", "length_ang": 1.804, "bond_order": 0.75, "charge": -0.89, "hydrogen_bonds_accepted": 0, "angle_from_the_leaving_atom": 117}, {"atoms": "Ge2–O3", "group": "OH", "length_ang": 1.799, "bond_order": 0.76, "charge": -0.88, "hydrogen_bonds_accepted": 0, "angle_from_the_leaving_atom": 117}, {"atoms": "Ge2–O4", "group": "OH", "length_ang": 1.813, "bond_order": 0.73, "charge": -0.89, "hydrogen_bonds_accepted": 0, "angle_from_the_leaving_atom": 114}], "highest_filled_eV": -9.989, "lowest_empty_eV": 0.733}, "etchant_with_its_waters": {"molecules": "H₂O₂ + Cl⁻ + H₃O⁺ + 2 H₂O", "highest_filled_eV": -9.955}}, "mechanism": "oxidation in several steps", "lowest_path_found": [{"point": "the reactants' complex", "molecules": "Ge₂H₆O₃ + H₂O₂ + Cl⁻ + H₃O⁺ + 2 H₂O", "free_energy_at_25_C_kJ_per_mol": {"ωB97M-V": 15.3, "PBE0-D3(BJ)": 10.8, "r²SCAN-D4": 10.4, "LC-ωPBE-D3(BJ)": 16.7, "ωB97M-V in C-PCM": 8.7}, "energy_without_thermal_terms_by_ωB97M-V_kJ_per_mol": -54.2, "centre": "Ge2", "centre's_charge": 1.33, "centre's_neighbours": [{"atoms": "Ge2–Ge5", "group": "GeH₃, which leaves", "length_ang": 2.439, "bond_order": 0.91, "charge": 0.31}, {"atoms": "Ge2–O1", "group": "OH", "length_ang": 1.821, "bond_order": 0.72, "charge": -0.82, "hydrogen_bonds_accepted": 1, "angle_from_the_leaving_atom": 111}, {"atoms": "Ge2–O3", "group": "OH", "length_ang": 1.809, "bond_order": 0.74, "charge": -0.83, "hydrogen_bonds_accepted": 1, "angle_from_the_leaving_atom": 119}, {"atoms": "Ge2–O4", "group": "OH", "length_ang": 1.813, "bond_order": 0.73, "charge": -0.85, "hydrogen_bonds_accepted": 1, "angle_from_the_leaving_atom": 116}]}, {"point": "saddle 1", "what": "Between the two ends of its descents, Ge5–Cl8 forms and Ge2–Ge5 breaks.", "unstable_mode_per_cm": "51i", "that_mode_mostly_changes": ["Ge5–Cl8"], "free_energy_at_25_C_kJ_per_mol": {"ωB97M-V": 49.9, "PBE0-D3(BJ)": 52.6, "r²SCAN-D4": 54.6, "LC-ωPBE-D3(BJ)": 61.7, "ωB97M-V in C-PCM": 41.4}, "energy_without_thermal_terms_by_ωB97M-V_kJ_per_mol": -9.0, "centre": "Ge2", "centre's_charge": 1.2, "centre's_neighbours": [{"atoms": "Ge2–Ge5", "group": "GeH₃(Cl), which leaves", "length_ang": 2.578, "bond_order": 0.71, "charge": 0.41}, {"atoms": "Ge2–O1", "group": "OH₂", "length_ang": 1.943, "bond_order": 0.53, "charge": -0.7, "hydrogen_bonds_accepted": 0, "angle_from_the_leaving_atom": 101}, {"atoms": "Ge2–O3", "group": "OH", "length_ang": 1.817, "bond_order": 0.75, "charge": -0.83, "hydrogen_bonds_accepted": 1, "angle_from_the_leaving_atom": 132}, {"atoms": "Ge2–O4", "group": "OH", "length_ang": 1.825, "bond_order": 0.74, "charge": -0.83, "hydrogen_bonds_accepted": 1, "angle_from_the_leaving_atom": 126}], "other_changing_bonds": [{"atoms": "Ge5–Cl8", "length_ang": 2.769, "bond_order": 0.24}]}, {"point": "intermediate 1", "what": "an intermediate with the bond broken and nothing in its place", "molecules": "GeH₄O₃ + GeH₃Cl + H₂O₂ + 3 H₂O", "free_energy_at_25_C_kJ_per_mol": {"ωB97M-V": 29.2, "PBE0-D3(BJ)": 42.2, "r²SCAN-D4": 45.2, "LC-ωPBE-D3(BJ)": 56.0, "ωB97M-V in C-PCM": 23.5}, "energy_without_thermal_terms_by_ωB97M-V_kJ_per_mol": -32.7, "centre": "Ge2", "centre's_charge": 0.85, "centre's_neighbours": [{"atoms": "Ge2–Ge5", "group": "GeH₃(Cl), which leaves", "length_ang": 4.166, "bond_order": 0, "charge": 0.65}, {"atoms": "Ge2–O1", "group": "OH₂", "length_ang": 2.113, "bond_order": 0.43, "charge": -0.7, "hydrogen_bonds_accepted": 0, "angle_from_the_leaving_atom": 99}, {"atoms": "Ge2–O3", "group": "OH", "length_ang": 1.888, "bond_order": 0.71, "charge": -0.84, "hydrogen_bonds_accepted": 1, "angle_from_the_leaving_atom": 75}, {"atoms": "Ge2–O4", "group": "OH", "length_ang": 1.888, "bond_order": 0.72, "charge": -0.84, "hydrogen_bonds_accepted": 1, "angle_from_the_leaving_atom": 163}]}, {"point": "saddle 2", "what": "Between the two ends of its descents, Ge2–O7 forms, Ge5–O6 forms, Ge5–Cl8 breaks and O6–O7 breaks.", "unstable_mode_per_cm": "501i", "that_mode_mostly_changes": ["O6–O7", "Ge2–O7"], "free_energy_at_25_C_kJ_per_mol": {"ωB97M-V": 110.4, "PBE0-D3(BJ)": 112.5, "r²SCAN-D4": 78.3, "LC-ωPBE-D3(BJ)": 156.7, "ωB97M-V in C-PCM": 102.5}, "energy_without_thermal_terms_by_ωB97M-V_kJ_per_mol": 53.1, "centre": "Ge2", "centre's_charge": 0.95, "centre's_neighbours": [{"atoms": "Ge2–Ge5", "group": "GeH₃(Cl)(O), which leaves", "length_ang": 4.42, "bond_order": 0, "charge": 0.66}, {"atoms": "Ge2–O1", "group": "OH₂", "length_ang": 2.08, "bond_order": 0.43, "charge": -0.7, "hydrogen_bonds_accepted": 0, "angle_from_the_leaving_atom": 69}, {"atoms": "Ge2–O3", "group": "OH", "length_ang": 1.863, "bond_order": 0.7, "charge": -0.92, "hydrogen_bonds_accepted": 0, "angle_from_the_leaving_atom": 147}, {"atoms": "Ge2–O4", "group": "OH", "length_ang": 1.862, "bond_order": 0.72, "charge": -0.86, "hydrogen_bonds_accepted": 1, "angle_from_the_leaving_atom": 64}, {"atoms": "Ge2–O7", "group": "OH(O)", "length_ang": 2.315, "bond_order": 0.34, "charge": -0.42, "hydrogen_bonds_accepted": 0, "angle_from_the_leaving_atom": 40}], "other_changing_bonds": [{"atoms": "Ge5–O6", "length_ang": 2.309, "bond_order": 0.22}, {"atoms": "Ge5–Cl8", "length_ang": 2.374, "bond_order": 0.6}, {"atoms": "O6–O7", "length_ang": 1.665, "bond_order": 0.76}]}, {"point": "the products' complex", "molecules": "Ge₂H₆O₄ + Cl⁻ + H₃O⁺ + 3 H₂O", "free_energy_at_25_C_kJ_per_mol": {"ωB97M-V": -359.8, "PBE0-D3(BJ)": -350.6, "r²SCAN-D4": -360.7, "LC-ωPBE-D3(BJ)": -360.6, "ωB97M-V in C-PCM": -367.4}, "energy_without_thermal_terms_by_ωB97M-V_kJ_per_mol": -428.3, "centre": "Ge2", "centre's_charge": 1.78, "centre's_neighbours": [{"atoms": "Ge2–Ge5", "group": "GeH₃(O), which leaves", "length_ang": 3.268, "bond_order": 0, "charge": 0.83}, {"atoms": "Ge2–O1", "group": "OH", "length_ang": 1.773, "bond_order": 0.79, "charge": -0.87, "hydrogen_bonds_accepted": 0}, {"atoms": "Ge2–O3", "group": "OH", "length_ang": 1.786, "bond_order": 0.74, "charge": -0.85, "hydrogen_bonds_accepted": 1}, {"atoms": "Ge2–O4", "group": "OH", "length_ang": 1.765, "bond_order": 0.81, "charge": -0.88, "hydrogen_bonds_accepted": 0}, {"atoms": "Ge2–O7", "group": "O(Ge)", "length_ang": 1.767, "bond_order": 0.76, "charge": -0.92, "hydrogen_bonds_accepted": 1}]}], "barrier": {"at_25_C_kJ_per_mol": {"ωB97M-V": 110.4, "PBE0-D3(BJ)": 112.5, "r²SCAN-D4": 78.3, "LC-ωPBE-D3(BJ)": 156.7, "ωB97M-V in C-PCM": 102.5}, "range_over_the_methods_kJ_per_mol": 78.4, "that_range_as_percent_of_ωB97M-V's_barrier": 71, "by_ωB97M-V_it_runs": "from the separate reactants to saddle 2", "its_parts_by_ωB97M-V_kJ_per_mol": {"energy_in_a_vacuum": 20.7, "the_continuum": 32.3, "zero_point_energy": 4.2, "thermal_enthalpy": 2.1, "minus_T_times_entropy": 51.1}, "the_same_rise_by_the_structures'_B3LYP-D4_kJ_per_mol": 81.1}, "rates": [{"celsius": 25, "barrier_by_ωB97M-V_kJ_per_mol": 110.4, "log10_of_the_rate_per_second_with_1_mol_per_L_of_etchant_with_its_parts_together": {"ωB97M-V": -6.6, "PBE0-D3(BJ)": -6.9, "r²SCAN-D4": -0.9, "LC-ωPBE-D3(BJ)": -14.7, "ωB97M-V in C-PCM": -5.2}}, {"celsius": 80, "barrier_by_ωB97M-V_kJ_per_mol": 120.1, "log10_of_the_rate_per_second_with_1_mol_per_L_of_etchant_with_its_parts_together": {"ωB97M-V": -4.9, "PBE0-D3(BJ)": -5.2, "r²SCAN-D4": -0.1, "LC-ωPBE-D3(BJ)": -11.7, "ωB97M-V in C-PCM": -3.7}}], "another_path": {"mechanism": "oxidation in several steps", "points": ["the reactants' complex", {"point": "saddle 3", "what": "Between the two ends of its descents, Ge2–O6 forms and H18 moves from O6 to O10.", "unstable_mode_per_cm": "350i", "that_mode_mostly_changes": ["O6–H18", "O10–H18"], "free_energy_at_25_C_kJ_per_mol": {"ωB97M-V": 52.8, "PBE0-D3(BJ)": 57.1, "r²SCAN-D4": 46.2, "LC-ωPBE-D3(BJ)": 58.0, "ωB97M-V in C-PCM": 44.0}, "energy_without_thermal_terms_by_ωB97M-V_kJ_per_mol": -2.5, "centre": "Ge2", "centre's_charge": 1.3, "centre's_neighbours": [{"atoms": "Ge2–Ge5", "group": "GeH₃, which leaves", "length_ang": 2.436, "bond_order": 0.9, "charge": 0.3}, {"atoms": "Ge2–O1", "group": "OH", "length_ang": 1.812, "bond_order": 0.73, "charge": -0.86, "hydrogen_bonds_accepted": 0, "angle_from_the_leaving_atom": 123}, {"atoms": "Ge2–O3", "group": "OH₂", "length_ang": 2.138, "bond_order": 0.34, "charge": -0.7, "hydrogen_bonds_accepted": 0, "angle_from_the_leaving_atom": 92}, {"atoms": "Ge2–O4", "group": "OH", "length_ang": 1.808, "bond_order": 0.74, "charge": -0.84, "hydrogen_bonds_accepted": 1, "angle_from_the_leaving_atom": 124}, {"atoms": "Ge2–O6", "group": "O(O)", "length_ang": 2.025, "bond_order": 0.43, "charge": -0.43, "hydrogen_bonds_accepted": 1, "angle_from_the_leaving_atom": 100}], "other_changing_bonds": [{"atoms": "O6–H18", "length_ang": 1.258, "bond_order": 0.37}, {"atoms": "O10–H18", "length_ang": 1.161, "bond_order": 0.46}]}, {"point": "intermediate 2", "what": "an adduct", "molecules": "Ge₂H₈O₅ + Cl⁻ + H₃O⁺ + 2 H₂O", "free_energy_at_25_C_kJ_per_mol": {"ωB97M-V": 43.0, "PBE0-D3(BJ)": 46.8, "r²SCAN-D4": 37.3, "LC-ωPBE-D3(BJ)": 50.4, "ωB97M-V in C-PCM": 41.1}, "energy_without_thermal_terms_by_ωB97M-V_kJ_per_mol": -23.3, "centre": "Ge2", "centre's_charge": 1.3, "centre's_neighbours": [{"atoms": "Ge2–Ge5", "group": "GeH₃, which leaves", "length_ang": 2.433, "bond_order": 0.91, "charge": 0.31}, {"atoms": "Ge2–O1", "group": "OH", "length_ang": 1.799, "bond_order": 0.78, "charge": -0.87, "hydrogen_bonds_accepted": 0, "angle_from_the_leaving_atom": 129}, {"atoms": "Ge2–O3", "group": "OH₂", "length_ang": 2.325, "bond_order": 0.23, "charge": -0.73, "hydrogen_bonds_accepted": 0, "angle_from_the_leaving_atom": 84}, {"atoms": "Ge2–O4", "group": "OH", "length_ang": 1.826, "bond_order": 0.7, "charge": -0.82, "hydrogen_bonds_accepted": 2, "angle_from_the_leaving_atom": 116}, {"atoms": "Ge2–O7", "group": "O(O)", "length_ang": 1.947, "bond_order": 0.54, "charge": -0.49, "hydrogen_bonds_accepted": 1, "angle_from_the_leaving_atom": 98}]}, {"point": "saddle 4", "what": "Between the two ends of its descents, Ge5–O6 forms, Ge2–Ge5 breaks, O6–O7 breaks and H20 moves from O11 to O7.", "unstable_mode_per_cm": "473i", "that_mode_mostly_changes": ["O6–O7", "Ge5–O6"], "free_energy_at_25_C_kJ_per_mol": {"ωB97M-V": 111.8, "PBE0-D3(BJ)": 98.1, "r²SCAN-D4": 65.2, "LC-ωPBE-D3(BJ)": 136.1, "ωB97M-V in C-PCM": 101.9}, "energy_without_thermal_terms_by_ωB97M-V_kJ_per_mol": 47.9, "centre": "Ge2", "centre's_charge": 1.4, "centre's_neighbours": [{"atoms": "Ge2–Ge5", "group": "GeH₃(O), which leaves", "length_ang": 2.552, "bond_order": 0.68, "charge": 0.34}, {"atoms": "Ge2–O1", "group": "OH", "length_ang": 1.838, "bond_order": 0.67, "charge": -0.9, "hydrogen_bonds_accepted": 0, "angle_from_the_leaving_atom": 102}, {"atoms": "Ge2–O3", "group": "OH", "length_ang": 1.808, "bond_order": 0.73, "charge": -0.83, "hydrogen_bonds_accepted": 1, "angle_from_the_leaving_atom": 130}, {"atoms": "Ge2–O4", "group": "OH₂", "length_ang": 1.922, "bond_order": 0.51, "charge": -0.69, "hydrogen_bonds_accepted": 0, "angle_from_the_leaving_atom": 120}, {"atoms": "Ge2–O6", "group": "O(Ge)(O)", "length_ang": 1.926, "bond_order": 0.57, "charge": -0.52, "hydrogen_bonds_accepted": 0, "angle_from_the_leaving_atom": 67}], "other_changing_bonds": [{"atoms": "Ge5–O6", "length_ang": 2.511, "bond_order": 0.21}, {"atoms": "O6–O7", "length_ang": 1.662, "bond_order": 0.71}, {"atoms": "O7–H20", "length_ang": 1.051, "bond_order": 0.61}, {"atoms": "O11–H20", "length_ang": 1.479, "bond_order": 0.22}]}, "the products' complex"], "barrier_at_25_C_kJ_per_mol": {"ωB97M-V": 111.8, "PBE0-D3(BJ)": 98.1, "r²SCAN-D4": 65.2, "LC-ωPBE-D3(BJ)": 136.1, "ωB97M-V in C-PCM": 101.9}}, "a_third_path": {"mechanism": "oxidation in several steps", "points": ["the reactants' complex", "saddle 1", "intermediate 1", {"point": "saddle 5", "what": "Between the two ends of its descents, Ge5–O6 forms, H18 moves from O6 to O10 and H24 moves from O10 to O3.", "unstable_mode_per_cm": "290i", "that_mode_mostly_changes": ["O6–H18", "O3–H24", "O10–H18", "O10–H24"], "free_energy_at_25_C_kJ_per_mol": {"ωB97M-V": 66.8, "PBE0-D3(BJ)": 81.6, "r²SCAN-D4": 74.6, "LC-ωPBE-D3(BJ)": 95.2, "ωB97M-V in C-PCM": 59.0}, "energy_without_thermal_terms_by_ωB97M-V_kJ_per_mol": 20.9, "centre": "Ge2", "centre's_charge": 0.85, "centre's_neighbours": [{"atoms": "Ge2–Ge5", "group": "GeH₃(Cl)(O), which leaves", "length_ang": 6.462, "bond_order": 0, "charge": 0.68}, {"atoms": "Ge2–O1", "group": "OH₂", "length_ang": 2.131, "bond_order": 0.41, "charge": -0.7, "hydrogen_bonds_accepted": 0, "angle_from_the_leaving_atom": 50}, {"atoms": "Ge2–O3", "group": "OH", "length_ang": 1.922, "bond_order": 0.65, "charge": -0.81, "hydrogen_bonds_accepted": 1, "angle_from_the_leaving_atom": 66}, {"atoms": "Ge2–O4", "group": "OH", "length_ang": 1.853, "bond_order": 0.8, "charge": -0.91, "hydrogen_bonds_accepted": 0, "angle_from_the_leaving_atom": 135}], "other_changing_bonds": [{"atoms": "O3–H24", "length_ang": 1.366, "bond_order": 0.29}, {"atoms": "Ge5–O6", "length_ang": 2.107, "bond_order": 0.35}, {"atoms": "O6–H18", "length_ang": 1.34, "bond_order": 0.31}, {"atoms": "O10–H18", "length_ang": 1.107, "bond_order": 0.53}, {"atoms": "O10–H24", "length_ang": 1.092, "bond_order": 0.55}]}, {"point": "intermediate 3", "what": "an intermediate with the bond broken and nothing in its place", "molecules": "GeH₅O₃⁺ + GeH₄O₂Cl⁻ + 3 H₂O", "free_energy_at_25_C_kJ_per_mol": {"ωB97M-V": 38.6, "PBE0-D3(BJ)": 58.5, "r²SCAN-D4": 55.5, "LC-ωPBE-D3(BJ)": 71.5, "ωB97M-V in C-PCM": 25.2}, "energy_without_thermal_terms_by_ωB97M-V_kJ_per_mol": -18.0, "centre": "Ge2", "centre's_charge": 0.92, "centre's_neighbours": [{"atoms": "Ge2–Ge5", "group": "GeH₃(Cl)(O), which leaves", "length_ang": 4.279, "bond_order": 0, "charge": 0.72}, {"atoms": "Ge2–O1", "group": "OH₂", "length_ang": 2.033, "bond_order": 0.5, "charge": -0.7, "hydrogen_bonds_accepted": 0, "angle_from_the_leaving_atom": 63}, {"atoms": "Ge2–O3", "group": "OH", "length_ang": 1.872, "bond_order": 0.75, "charge": -0.86, "hydrogen_bonds_accepted": 1, "angle_from_the_leaving_atom": 135}, {"atoms": "Ge2–O4", "group": "OH₂", "length_ang": 2.012, "bond_order": 0.53, "charge": -0.69, "hydrogen_bonds_accepted": 0, "angle_from_the_leaving_atom": 61}]}, {"point": "held point 1", "what": "No lower saddle was found for this part, in which Ge5–Cl8 breaks. In its place this is the structure relaxed with Ge5–Cl8 held apart, from which DFT falls to the bonded side when it's let go.", "force_left_on_that_bond_eV_per_ang": 0.07, "free_energy_at_25_C_kJ_per_mol": {"ωB97M-V": 61.3, "PBE0-D3(BJ)": 83.5, "r²SCAN-D4": 81.2, "LC-ωPBE-D3(BJ)": 94.3, "ωB97M-V in C-PCM": 50.2}, "energy_without_thermal_terms_by_ωB97M-V_kJ_per_mol": 7.7, "centre": "Ge2", "centre's_charge": 0.93, "centre's_neighbours": [{"atoms": "Ge2–Ge5", "group": "GeH₃(O), which leaves", "length_ang": 4.814, "bond_order": 0, "charge": 0.81}, {"atoms": "Ge2–O1", "group": "OH", "length_ang": 1.859, "bond_order": 0.78, "charge": -0.87, "hydrogen_bonds_accepted": 1, "angle_from_the_leaving_atom": 108}, {"atoms": "Ge2–O3", "group": "OH₂", "length_ang": 2.049, "bond_order": 0.48, "charge": -0.68, "hydrogen_bonds_accepted": 0, "angle_from_the_leaving_atom": 49}, {"atoms": "Ge2–O4", "group": "OH₂", "length_ang": 2.038, "bond_order": 0.5, "charge": -0.69, "hydrogen_bonds_accepted": 0, "angle_from_the_leaving_atom": 48}], "other_changing_bonds": [{"atoms": "Ge5–Cl8", "length_ang": 3.818, "bond_order": 0.04}]}, {"point": "intermediate 4", "what": "an intermediate with the bond broken and nothing in its place", "molecules": "GeH₅O₃⁺ + GeH₄O₂ + Cl⁻ + 3 H₂O", "free_energy_at_25_C_kJ_per_mol": {"ωB97M-V": 29.4, "PBE0-D3(BJ)": 44.6, "r²SCAN-D4": 40.0, "LC-ωPBE-D3(BJ)": 63.8, "ωB97M-V in C-PCM": 22.4}, "energy_without_thermal_terms_by_ωB97M-V_kJ_per_mol": -38.4, "centre": "Ge2", "centre's_charge": 0.93, "centre's_neighbours": [{"atoms": "Ge2–Ge5", "group": "GeH₃(O), which leaves", "length_ang": 4.341, "bond_order": 0, "charge": 0.83}, {"atoms": "Ge2–O1", "group": "OH₂", "length_ang": 2.017, "bond_order": 0.52, "charge": -0.69, "hydrogen_bonds_accepted": 0, "angle_from_the_leaving_atom": 63}, {"atoms": "Ge2–O3", "group": "OH₂", "length_ang": 2.073, "bond_order": 0.46, "charge": -0.69, "hydrogen_bonds_accepted": 0, "angle_from_the_leaving_atom": 74}, {"atoms": "Ge2–O4", "group": "OH", "length_ang": 1.857, "bond_order": 0.78, "charge": -0.84, "hydrogen_bonds_accepted": 1, "angle_from_the_leaving_atom": 150}]}, {"point": "saddle 6", "what": "Between the two ends of its descents, Ge2–O6 forms, O6–O7 breaks, H13 moves from O3 to O10, H22 moves from O1 to O11 and H26 moves from O11 to O7.", "unstable_mode_per_cm": "475i", "that_mode_mostly_changes": ["O6–O7", "Ge2–O6"], "free_energy_at_25_C_kJ_per_mol": {"ωB97M-V": 131.7, "PBE0-D3(BJ)": 117.7, "r²SCAN-D4": 73.7, "LC-ωPBE-D3(BJ)": 177.5, "ωB97M-V in C-PCM": 118.6}, "energy_without_thermal_terms_by_ωB97M-V_kJ_per_mol": 76.3, "centre": "Ge2", "centre's_charge": 1.07, "centre's_neighbours": [{"atoms": "Ge2–Ge5", "group": "GeH₃(O), which leaves", "length_ang": 4.624, "bond_order": 0, "charge": 0.82}, {"atoms": "Ge2–O1", "group": "OH₂", "length_ang": 1.957, "bond_order": 0.53, "charge": -0.69, "hydrogen_bonds_accepted": 0, "angle_from_the_leaving_atom": 94}, {"atoms": "Ge2–O3", "group": "OH₂", "length_ang": 2.001, "bond_order": 0.48, "charge": -0.7, "hydrogen_bonds_accepted": 0, "angle_from_the_leaving_atom": 70}, {"atoms": "Ge2–O4", "group": "OH", "length_ang": 1.84, "bond_order": 0.75, "charge": -0.89, "hydrogen_bonds_accepted": 0, "angle_from_the_leaving_atom": 164}, {"atoms": "Ge2–O6", "group": "OH(O)", "length_ang": 2.148, "bond_order": 0.46, "charge": -0.45, "hydrogen_bonds_accepted": 0, "angle_from_the_leaving_atom": 23}], "other_changing_bonds": [{"atoms": "O3–H13", "length_ang": 1.063, "bond_order": 0.59}, {"atoms": "O6–O7", "length_ang": 1.748, "bond_order": 0.66}, {"atoms": "O10–H13", "length_ang": 1.434, "bond_order": 0.24}]}, "the products' complex"], "barrier_at_25_C_kJ_per_mol": {"ωB97M-V": 131.7, "PBE0-D3(BJ)": 117.7, "r²SCAN-D4": 81.2, "LC-ωPBE-D3(BJ)": 177.5, "ωB97M-V in C-PCM": 118.6}}, "other_minima": [{"point": "intermediate 5", "what": "an intermediate with the bond broken and nothing in its place", "molecules": "GeH₅O₃⁺ + GeH₄O + H₂O₂ + Cl⁻ + 2 H₂O", "free_energy_at_25_C_kJ_per_mol": {"ωB97M-V": 19.9, "PBE0-D3(BJ)": 32.7, "r²SCAN-D4": 33.6, "LC-ωPBE-D3(BJ)": 48.6, "ωB97M-V in C-PCM": 15.1}, "energy_without_thermal_terms_by_ωB97M-V_kJ_per_mol": -48.2, "centre": "Ge2", "centre's_charge": 0.92, "centre's_neighbours": [{"atoms": "Ge2–Ge5", "group": "GeH₃(O), which leaves", "length_ang": 4.336, "bond_order": 0, "charge": 0.82}, {"atoms": "Ge2–O1", "group": "OH₂", "length_ang": 2.003, "bond_order": 0.53, "charge": -0.69, "hydrogen_bonds_accepted": 0, "angle_from_the_leaving_atom": 59}, {"atoms": "Ge2–O3", "group": "OH₂", "length_ang": 2.049, "bond_order": 0.49, "charge": -0.69, "hydrogen_bonds_accepted": 0, "angle_from_the_leaving_atom": 85}, {"atoms": "Ge2–O4", "group": "OH", "length_ang": 1.867, "bond_order": 0.75, "charge": -0.84, "hydrogen_bonds_accepted": 1, "angle_from_the_leaving_atom": 145}]}, {"point": "intermediate 6", "what": "an intermediate with the bond broken and nothing in its place", "molecules": "GeH₄O₃ + GeH₄O₂ + Cl⁻ + H₃O⁺ + 2 H₂O", "free_energy_at_25_C_kJ_per_mol": {"ωB97M-V": 39.6, "PBE0-D3(BJ)": 50.3, "r²SCAN-D4": 43.9, "LC-ωPBE-D3(BJ)": 70.1, "ωB97M-V in C-PCM": 30.1}, "energy_without_thermal_terms_by_ωB97M-V_kJ_per_mol": -27.5, "centre": "Ge2", "centre's_charge": 0.88, "centre's_neighbours": [{"atoms": "Ge2–Ge5", "group": "GeH₃(O), which leaves", "length_ang": 4.296, "bond_order": 0, "charge": 0.82}, {"atoms": "Ge2–O1", "group": "OH", "length_ang": 1.913, "bond_order": 0.67, "charge": -0.79, "hydrogen_bonds_accepted": 1, "angle_from_the_leaving_atom": 152}, {"atoms": "Ge2–O3", "group": "OH", "length_ang": 1.87, "bond_order": 0.74, "charge": -0.84, "hydrogen_bonds_accepted": 1, "angle_from_the_leaving_atom": 72}, {"atoms": "Ge2–O4", "group": "OH₂", "length_ang": 2.146, "bond_order": 0.41, "charge": -0.7, "hydrogen_bonds_accepted": 0, "angle_from_the_leaving_atom": 65}]}, {"point": "intermediate 7", "what": "an intermediate with the bond broken and nothing in its place", "molecules": "GeH₄O₃ + GeH₅O₂⁺ + Cl⁻ + 3 H₂O", "free_energy_at_25_C_kJ_per_mol": {"ωB97M-V": 153.8, "PBE0-D3(BJ)": 181.2, "r²SCAN-D4": 181.9, "LC-ωPBE-D3(BJ)": 188.9, "ωB97M-V in C-PCM": 179.4}, "energy_without_thermal_terms_by_ωB97M-V_kJ_per_mol": 109.2, "centre": "Ge2", "centre's_charge": 0.81, "centre's_neighbours": [{"atoms": "Ge2–Ge5", "group": "GeH₃(O), which leaves", "length_ang": 5.613, "bond_order": 0, "charge": 0.86}, {"atoms": "Ge2–O1", "group": "OH", "length_ang": 1.857, "bond_order": 0.77, "charge": -0.94, "hydrogen_bonds_accepted": 0, "angle_from_the_leaving_atom": 153}, {"atoms": "Ge2–O3", "group": "OH₂", "length_ang": 2.173, "bond_order": 0.38, "charge": -0.72, "hydrogen_bonds_accepted": 0, "angle_from_the_leaving_atom": 63}, {"atoms": "Ge2–O4", "group": "OH", "length_ang": 1.872, "bond_order": 0.74, "charge": -0.92, "hydrogen_bonds_accepted": 0, "angle_from_the_leaving_atom": 81}], "imaginary_modes_counted_as_real_per_cm": ["16i"]}], "ways_into_side_wells": [{"from": "intermediate 6", "to": "intermediate 7", "point": "saddle 7", "what": "Between the two ends of its descents, H19 moves from O10 to O6.", "unstable_mode_per_cm": "244i", "that_mode_mostly_changes": ["O10–H19", "O6–H19"], "free_energy_at_25_C_kJ_per_mol": {"ωB97M-V": 87.6, "PBE0-D3(BJ)": 102.8, "r²SCAN-D4": 97.0, "LC-ωPBE-D3(BJ)": 118.9, "ωB97M-V in C-PCM": 89.3}, "energy_without_thermal_terms_by_ωB97M-V_kJ_per_mol": 34.1, "note": "By ωB97M-V, with the thermal terms, it lies under a neighbouring minimum, and so is no barrier from that side.", "centre": "Ge2", "centre's_charge": 0.88, "centre's_neighbours": [{"atoms": "Ge2–Ge5", "group": "GeH₃(O), which leaves", "length_ang": 5.445, "bond_order": 0, "charge": 0.84}, {"atoms": "Ge2–O1", "group": "OH₂", "length_ang": 2.238, "bond_order": 0.33, "charge": -0.68, "hydrogen_bonds_accepted": 1, "angle_from_the_leaving_atom": 84}, {"atoms": "Ge2–O3", "group": "OH", "length_ang": 1.879, "bond_order": 0.72, "charge": -0.83, "hydrogen_bonds_accepted": 1, "angle_from_the_leaving_atom": 63}, {"atoms": "Ge2–O4", "group": "OH", "length_ang": 1.861, "bond_order": 0.78, "charge": -0.91, "hydrogen_bonds_accepted": 0, "angle_from_the_leaving_atom": 155}], "other_changing_bonds": [{"atoms": "O6–H19", "length_ang": 1.162, "bond_order": 0.46}, {"atoms": "O10–H19", "length_ang": 1.257, "bond_order": 0.37}]}], "net_reaction": {"about": "That bond's reaction with the neutral reagent, between separate molecules in the continuum with no explicit water, each at 1 mol/L but for water, which is pure. The path's own products may differ from these, as by taking up water. Against eight measured equilibria, ωB97M-V's net reactions are 28 kJ/mol (109%) too favourable for the four in which HF replaces a borate's OH, and 6 (47%) off on average for the rest.", "smiles": "OO + [OH][Ge]([OH])([OH])[GeH3] >> O + [OH][Ge]([OH])([OH])[O][GeH3]", "free_energy_at_25_C_kJ_per_mol": {"ωB97M-V": -364.1, "PBE0-D3(BJ)": -348.6, "r²SCAN-D4": -358.7, "LC-ωPBE-D3(BJ)": -365.0, "CCSD(T)": -372.7, "ωB97M-V in C-PCM": -367.6}, "energy_without_thermal_terms_by_ωB97M-V_kJ_per_mol": -378.6}, "other_saddles_or_held_points": {"about": "These are the structures' own B3LYP-D4 energies, with no thermal terms, above the reactants' complex. None is on the paths above.", "list": [{"between": ["the products' complex", "a side reaction's product"], "is_a_saddle": true, "energy_kJ_per_mol": -181.3, "changing_bonds_ang": ["Ge–O 2.53", "Ge–H 1.68", "Ge–H 1.69"]}, {"between": ["intermediate 1", "an intermediate with the bond broken and nothing in its place"], "is_a_saddle": false, "energy_kJ_per_mol": 29.5, "changing_bonds_ang": ["Ge–O 3.46"]}, {"between": ["intermediate 6", "intermediate 4"], "is_a_saddle": true, "energy_kJ_per_mol": 38.0, "changing_bonds_ang": ["O–H 1.22", "O–H 1.20"]}, {"between": ["intermediate 5", "an intermediate with the bond broken and nothing in its place"], "is_a_saddle": true, "energy_kJ_per_mol": 59.9, "changing_bonds_ang": ["O–H 2.23"]}, {"between": ["an intermediate with the bond broken and nothing in its place", "an intermediate with the bond broken and nothing in its place"], "is_a_saddle": false, "energy_kJ_per_mol": 60.0, "changing_bonds_ang": ["Ge–Cl 3.82"]}, {"between": ["intermediate 3", "an intermediate with the bond broken and nothing in its place"], "is_a_saddle": true, "energy_kJ_per_mol": 62.0, "changing_bonds_ang": ["O–H 1.45", "Ge–O 2.11", "O–H 1.29", "O–H 1.13", "O–H 1.06"]}, {"between": ["the reactants' complex", "an intermediate with the bond broken and nothing in its place"], "is_a_saddle": false, "energy_kJ_per_mol": 76.7, "changing_bonds_ang": ["Ge–Ge 4.00"]}, {"between": ["the products' complex", "intermediate 5"], "is_a_saddle": true, "energy_kJ_per_mol": 108.1, "changing_bonds_ang": ["O–H 1.45", "Ge–O 2.31", "O–O 1.68", "O–H 1.05"]}]}, "starts_in_the_search": 29439, "series": ["Ge–GeH₃, with OH or GeH₃ on the centre, in which what changes is the number of GeH₃ groups on the centre", "Ge–GeH₃, with H or OH on the centre, in which what changes is the number of OH groups on the centre", "Ge–GeH₃, with OH or F on the centre, in which what changes is the number of F groups on the centre", "M(OH)₃–M′H₃, in which what changes is the elements M and M′", "Ge(OH)₃–GeH₃ with each etchant"], "structures_ang": {"the separate cluster": ["O -0.567 -2.142 0.263", "Ge 0.351 -0.594 0.139", "O 1.337 -0.820 1.627", "O 1.568 -0.811 -1.187", "Ge -0.968 1.454 -0.036", "H -1.269 -2.207 -0.403", "H 1.903 -0.053 1.808", "H 1.298 -0.361 -2.004", "H -2.002 1.441 1.099", "H -1.651 1.455 -1.410", "H -0.002 2.638 0.104"], "the reactants' complex": ["O -0.046 1.074 -1.044", "Ge 0.141 1.391 0.739", "O -1.538 1.949 1.111", "O 0.193 -0.237 1.536", "Ge 2.025 2.873 1.191", "O -2.565 -0.084 -1.201", "O -3.441 0.602 -0.284", "Cl 3.108 -1.056 0.795", "O -1.436 -2.005 0.277", "O 1.588 -0.783 -1.760", "O 0.079 -2.818 -1.816", "H -0.950 0.714 -1.230", "H -1.696 2.119 2.054", "H 1.108 -0.605 1.457", "H 3.030 2.669 0.052", "H 2.605 2.466 2.549", "H 1.474 4.304 1.211", "H -2.266 -0.878 -0.675", "H -2.806 1.133 0.268", "H -0.495 -2.663 -1.022", "H -1.928 -2.565 0.896", "H -0.854 -1.414 0.826", "H 1.003 -1.644 -1.814", "H 2.166 -0.886 -0.930", "H 0.940 -0.013 -1.546", "H 0.558 -3.643 -1.642"], "saddle 1": ["O 0.253 0.162 -0.904", "Ge -0.389 0.900 0.776", "O -0.995 2.474 0.099", "O 1.129 1.658 1.448", "Ge -1.624 -1.129 1.777", "O 2.076 3.477 -0.259", "O 0.923 4.346 -0.246", "Cl -2.730 -3.557 2.517", "O 0.860 -2.350 -0.794", "O 1.859 1.645 -2.268", "O -1.055 -4.193 -0.106", "H 0.507 -0.827 -0.893", "H -1.826 2.391 -0.396", "H 1.670 1.041 1.966", "H -2.396 -1.375 0.487", "H -0.314 -1.864 2.031", "H -2.338 -0.471 2.950", "H 1.884 2.830 0.479", "H 0.156 3.710 -0.243", "H -1.712 -4.292 -0.813", "H 0.133 -2.977 -0.543", "H 1.228 -2.698 -1.620", "H 1.412 2.018 -3.044", "H 1.972 2.400 -1.637", "H 0.905 0.712 -1.470", "H -1.589 -4.032 0.707"], "intermediate 1": ["O -1.067 1.406 -0.756", "Ge -0.596 1.653 1.289", "O -0.168 -0.170 1.532", "O -2.393 1.273 1.723", "Ge 3.557 1.493 0.999", "O -2.990 -0.525 -0.916", "O -3.839 -0.364 0.239", "Cl 3.135 -0.699 0.998", "O -1.098 -2.125 0.023", "O 0.982 0.562 -2.204", "O 0.855 -2.141 -1.901", "H -1.790 0.735 -0.888", "H 0.796 -0.300 1.506", "H -2.888 2.094 1.875", "H 5.065 1.587 0.756", "H 3.114 1.967 2.385", "H 2.707 2.057 -0.141", "H -2.362 -1.250 -0.627", "H -3.311 0.269 0.818", "H 0.177 -2.235 -1.188", "H -1.320 -2.901 0.560", "H -0.760 -1.424 0.659", "H 1.006 -0.424 -2.096", "H 1.807 0.884 -1.808", "H -0.283 1.099 -1.309", "H 1.665 -2.522 -1.530"], "saddle 2": ["O -1.019 1.567 -0.499", "Ge -0.011 0.582 -2.028", "O -0.881 1.568 -3.347", "O -1.296 -0.760 -2.149", "Ge -0.418 -2.038 1.508", "O 1.705 -1.661 0.684", "O 1.306 -0.671 -0.594", "Cl -2.654 -2.268 2.275", "O -3.135 -0.056 -0.196", "O 0.608 2.154 1.506", "O 2.963 1.295 0.301", "H -0.441 1.753 0.304", "H -0.370 2.363 -3.569", "H -0.949 -1.578 -1.758", "H 0.243 -2.953 2.538", "H -0.363 -0.535 1.727", "H -0.698 -2.612 0.125", "H 2.035 -2.425 0.177", "H 1.952 0.050 -0.352", "H 3.357 1.910 -0.339", "H -3.097 -0.694 0.541", "H -2.656 -0.493 -0.940", "H 0.450 1.577 2.270", "H 1.488 1.880 1.160", "H -1.819 1.050 -0.200", "H 3.700 0.995 0.856"], "the products' complex": ["O 1.409 -1.412 -2.799", "Ge 0.283 -0.860 -1.546", "O 0.218 0.923 -1.599", "O -1.301 -1.597 -1.796", "Ge 2.697 -1.491 0.565", "O -0.851 -0.721 1.938", "O 0.952 -1.400 -0.002", "Cl -2.413 2.312 -0.516", "O 1.644 2.021 0.488", "O -2.960 -0.678 0.167", "O -0.536 1.760 1.802", "H 1.238 -1.011 -3.667", "H -0.657 1.295 -1.322", "H -1.956 -1.317 -1.105", "H 3.522 -0.554 -0.326", "H 3.105 -2.963 0.417", "H 2.627 -1.035 2.026", "H -1.691 -0.825 1.431", "H -0.159 -1.055 1.314", "H -1.212 2.026 1.106", "H 1.276 1.682 -0.364", "H 1.895 2.942 0.321", "H -3.888 -0.949 0.243", "H -2.969 0.287 -0.040", "H 0.377 1.909 1.348", "H -0.652 0.709 1.913"], "saddle 3": ["O -0.909 -0.123 0.935", "Ge -0.639 0.902 -0.534", "O 0.031 2.511 0.704", "O 1.084 0.909 -1.085", "Ge -2.383 2.281 -1.530", "O -0.939 -0.818 -1.562", "O -2.162 -1.438 -1.118", "Cl 2.385 -0.855 3.124", "O 0.967 -2.927 1.326", "O 0.789 -2.471 -1.198", "O 2.436 1.641 1.274", "H -1.113 0.395 1.729", "H -0.564 2.735 1.439", "H 1.265 0.255 -1.779", "H -3.204 2.867 -0.373", "H -3.239 1.393 -2.441", "H -1.674 3.387 -2.322", "H -0.052 -1.691 -1.381", "H 1.440 -3.754 1.504", "H -2.075 -1.380 -0.141", "H 1.431 -2.239 1.875", "H 0.875 -2.653 -0.193", "H 0.550 -3.311 -1.625", "H 2.346 1.246 0.384", "H 0.928 2.275 1.102", "H 2.422 0.863 1.887"], "intermediate 2": ["O -2.358 -0.371 1.379", "Ge -0.747 0.191 0.811", "O -0.065 -1.259 2.496", "O 0.005 -1.015 -0.334", "Ge 0.783 1.746 1.888", "O -2.722 0.983 -1.087", "O -1.455 1.413 -0.529", "Cl -1.411 -0.923 -3.212", "O 2.132 0.409 -1.452", "O 1.655 -2.740 0.994", "O 0.143 1.563 -2.522", "H -3.024 -0.057 0.739", "H -0.821 -1.795 2.785", "H -0.464 -1.074 -1.200", "H 0.227 2.054 3.283", "H 0.862 3.010 1.021", "H 2.141 1.037 1.968", "H -2.451 0.347 -1.800", "H 2.585 0.939 -0.776", "H 0.593 -1.905 2.128", "H 1.028 1.183 -2.126", "H 1.554 -0.216 -0.952", "H 1.447 -3.682 0.895", "H 1.119 -2.280 0.307", "H -0.275 0.782 -3.001", "H -0.481 1.661 -1.705"], "saddle 4": ["O -0.088 -2.571 1.485", "Ge 0.259 -1.449 0.071", "O 1.720 -0.706 0.836", "O -1.219 -0.306 0.521", "Ge 0.098 -3.039 -1.918", "O 0.492 -0.576 -1.629", "O 0.726 1.022 -2.019", "Cl -0.199 3.581 1.282", "O -1.063 0.954 2.738", "O -1.502 1.877 -0.943", "O 2.072 1.814 -0.033", "H -0.723 -3.266 1.248", "H 1.841 -1.012 1.749", "H -1.393 0.458 -0.107", "H -0.177 -4.354 -1.154", "H -1.090 -2.717 -2.832", "H 1.418 -3.155 -2.688", "H -1.207 2.557 -0.282", "H -1.165 0.118 1.460", "H 1.338 1.368 -1.238", "H -0.341 0.636 3.303", "H -0.754 1.828 2.387", "H -2.329 2.195 -1.338", "H -0.180 1.391 -1.783", "H 2.034 0.950 0.450", "H 1.430 2.400 0.434"], "saddle 5": ["O 1.906 0.754 0.191", "Ge 1.813 1.236 -1.884", "O -0.108 1.191 -1.847", "O 1.964 3.051 -1.542", "Ge -0.596 -3.840 1.308", "O 0.091 -1.894 0.880", "O 1.461 -1.907 0.427", "Cl -1.539 -6.054 1.829", "O -0.763 3.723 -0.844", "O -1.252 -0.706 -0.784", "O -0.133 1.706 1.642", "H 1.819 -0.229 0.301", "H -0.492 2.022 -1.487", "H 1.137 3.449 -1.204", "H 0.454 -3.966 2.411", "H -1.934 -3.152 1.585", "H -0.226 -4.276 -0.111", "H -0.623 -1.237 -0.044", "H 1.417 -2.308 -0.463", "H -0.040 2.645 1.870", "H -1.268 4.359 -1.375", "H -1.097 3.825 0.061", "H -1.495 -1.339 -1.480", "H -0.728 0.127 -1.256", "H 1.159 1.150 0.727", "H -0.927 1.669 1.085"], "intermediate 3": ["O -0.571 0.252 1.543", "Ge -1.640 1.498 0.343", "O -3.200 0.494 0.590", "O -1.332 0.351 -1.282", "Ge 2.368 0.590 -0.849", "O 1.019 0.291 -2.246", "O 1.000 1.442 -3.128", "Cl 4.172 0.851 1.183", "O -2.671 -1.882 -0.553", "O -0.322 -2.263 0.814", "O 1.529 1.242 2.771", "H -0.429 -0.711 1.273", "H -3.736 0.828 1.327", "H -1.716 -0.563 -1.224", "H 3.573 0.732 -1.777", "H 1.755 1.861 -0.267", "H 2.065 -0.761 -0.206", "H -3.344 -2.362 -1.059", "H 1.430 1.094 -3.929", "H -3.138 -1.182 -0.034", "H 0.408 -2.325 0.179", "H 0.269 0.612 1.967", "H -0.378 0.299 -1.668", "H -1.142 -2.325 0.272", "H 1.634 0.830 3.643", "H 2.398 1.108 2.317"], "held point 1": ["O -0.313 -2.464 -1.512", "Ge 0.904 -1.251 -2.221", "O -0.314 0.270 -1.589", "O 1.900 -1.214 -0.444", "Ge 1.581 2.212 1.053", "O 3.223 1.798 -1.080", "O 2.857 1.156 0.165", "Cl -2.010 2.730 2.242", "O -1.536 0.146 0.662", "O 0.029 -2.056 1.206", "O -3.969 -0.981 0.107", "H -0.406 -3.242 -2.085", "H 0.078 1.156 -1.683", "H 2.299 -0.319 -0.217", "H 2.356 3.399 1.635", "H 0.582 2.611 -0.031", "H 1.096 1.193 2.082", "H -2.433 -0.232 0.488", "H -0.528 -1.243 1.226", "H 1.297 -1.484 0.320", "H -4.045 -1.853 0.526", "H -0.282 -2.502 0.388", "H -0.784 0.241 -0.671", "H -1.678 0.993 1.168", "H -4.038 -1.163 -0.844", "H 4.131 2.099 -0.892"], "intermediate 4": ["O 0.322 -1.695 -0.197", "Ge -1.689 -1.616 -0.057", "O -1.521 0.385 0.458", "O -1.822 -1.246 -1.872", "Ge 0.577 -1.533 3.644", "O 1.206 -0.684 2.101", "O 0.623 0.647 2.080", "Cl 2.228 2.155 0.000", "O 1.624 -0.295 -1.928", "O -0.528 0.625 -3.355", "O -0.681 2.339 -1.161", "H 0.727 -1.395 0.669", "H -1.292 1.067 -0.242", "H -1.059 -0.073 -2.899", "H 1.107 -0.702 4.816", "H -0.950 -1.529 3.524", "H 1.228 -2.907 3.474", "H -0.811 0.503 1.150", "H 1.231 1.131 1.443", "H -1.103 3.197 -0.997", "H 0.800 -1.150 -0.926", "H -2.659 -1.582 -2.233", "H 0.935 0.065 -2.542", "H 0.240 2.420 -0.810", "H 1.899 0.476 -1.381", "H -0.633 1.396 -2.758"], "saddle 6": ["O 0.536 -0.295 -1.653", "Ge 1.535 1.190 -0.861", "O -0.124 1.815 0.064", "O 1.333 2.274 -2.334", "Ge 1.339 -0.575 3.408", "O 2.045 -0.131 0.753", "O 1.854 -1.449 1.887", "Cl -3.999 0.214 -1.465", "O -1.412 0.557 -3.086", "O -1.828 0.110 0.720", "O -0.151 -2.004 0.222", "H -0.266 -0.025 -2.230", "H -0.848 1.088 0.346", "H 0.449 2.193 -2.737", "H 1.067 -1.718 4.403", "H 0.076 0.239 3.090", "H 2.507 0.322 3.848", "H 3.020 -0.182 0.707", "H 0.062 2.354 0.853", "H -1.525 0.097 -3.933", "H -2.279 0.451 -2.610", "H 0.261 -1.016 -1.001", "H -2.551 0.122 0.039", "H -1.362 -0.750 0.598", "H -0.325 -2.946 0.079", "H 0.586 -1.934 0.893"], "intermediate 5": ["O -0.896 1.500 -0.259", "Ge -0.664 1.369 1.727", "O -0.222 -0.629 1.619", "O -2.493 1.005 1.812", "Ge 2.747 1.916 -0.893", "O -2.803 -0.187 -1.119", "O -3.802 -0.297 -0.086", "Cl 1.651 -2.005 -1.800", "O -1.116 -2.123 -0.422", "O 1.260 1.082 -1.576", "O 2.289 -1.297 1.193", "H -1.624 0.928 -0.639", "H 0.763 -0.833 1.521", "H -2.840 1.049 2.718", "H 2.551 3.382 -1.292", "H 3.967 1.260 -1.555", "H 2.731 1.717 0.631", "H -2.240 -0.997 -0.969", "H -3.369 0.180 0.684", "H -0.265 -2.174 -0.929", "H -1.390 -3.038 -0.255", "H -0.668 -1.177 0.911", "H 2.210 -1.539 0.239", "H -0.042 1.327 -0.803", "H 1.388 0.105 -1.665", "H 2.878 -0.525 1.207"], "intermediate 6": ["O -2.861 -0.101 -0.624", "Ge -1.640 1.312 -1.035", "O -0.347 0.174 -1.762", "O -0.743 1.210 0.912", "Ge 2.174 3.253 -0.662", "O 2.048 0.561 -0.752", "O 1.808 1.635 0.193", "Cl -0.199 -3.073 -1.645", "O -0.451 -1.226 2.077", "O -2.175 -2.213 0.434", "O 1.690 -1.870 0.632", "H -3.727 0.229 -0.335", "H -0.464 -0.797 -1.667", "H -0.732 0.328 1.371", "H 1.219 3.324 -1.858", "H 3.652 3.185 -1.062", "H 1.862 4.249 0.460", "H 1.196 -2.332 -0.083", "H 0.219 1.430 0.768", "H 1.137 0.429 -1.180", "H -0.379 -1.385 3.031", "H 0.418 -1.492 1.656", "H -1.559 -2.615 -0.259", "H -1.559 -1.915 1.185", "H -2.523 -1.292 -0.015", "H 1.935 -1.010 0.222"], "intermediate 7": ["O -3.342 -1.002 -0.208", "Ge -1.730 -0.667 0.651", "O -0.783 -0.069 -1.211", "O -1.198 -2.442 0.387", "Ge 3.832 0.083 0.776", "O 1.410 -1.358 1.632", "O 2.652 -1.541 0.956", "Cl -2.798 3.736 0.075", "O 1.356 -1.616 -1.839", "O -4.846 1.401 -0.266", "O -0.151 2.530 -0.986", "H -3.894 -0.189 -0.203", "H -0.492 0.884 -1.149", "H -0.331 -2.569 0.805", "H 4.981 -0.627 0.072", "H 4.014 0.462 2.241", "H 2.885 0.928 -0.062", "H -4.211 2.149 -0.134", "H 3.041 -2.388 1.273", "H 1.971 -1.200 -2.463", "H 1.882 -1.762 -1.035", "H -5.468 1.473 0.474", "H 0.511 2.662 -0.291", "H 0.023 -0.607 -1.436", "H -0.981 2.940 -0.628", "H 1.667 -1.211 2.568"], "saddle 7": ["O -1.084 -1.953 0.383", "Ge -0.066 -1.649 2.353", "O -0.454 0.182 2.199", "O -1.688 -2.028 3.185", "Ge 3.401 1.414 -0.518", "O 1.768 0.551 -0.033", "O 0.850 1.531 0.488", "Cl -0.930 0.404 -3.733", "O -2.873 0.335 0.705", "O 0.581 -0.907 -1.550", "O -1.492 1.976 -1.058", "H -1.304 -2.885 0.216", "H -1.377 0.343 1.896", "H -1.701 -2.940 3.516", "H 3.925 1.884 0.836", "H 2.967 2.520 -1.477", "H 4.128 0.228 -1.150", "H -1.379 1.526 -1.927", "H 1.202 -0.109 -0.804", "H 0.361 0.985 1.223", "H -2.543 -0.552 0.471", "H -2.451 0.928 0.037", "H 0.093 -0.453 -2.320", "H -0.515 -1.663 -0.373", "H -0.622 1.871 -0.620", "H 1.205 -1.540 -1.944"]}, "run_times": ["search by a learned potential (OrbMol-v2) plus a model of solvation, 5 runs (26 atoms): 350 to 942 s each on 32 vCPUs (AMD EPYC).", "convergence of saddles, with the descents to their ends, by B3LYP-D4 in C-PCM water, in PySCF, 18 runs (26 atoms): 384 to 11,309 s each on 8 vCPUs (AMD EPYC, Intel Xeon).", "relaxation of the lowest candidates by B3LYP-D4 in C-PCM water, in PySCF, 14 runs (26 atoms): 147 to 924 s each on 8 vCPUs (AMD EPYC, Intel Xeon).", "vibrations by B3LYP-D4 in C-PCM water, in PySCF, 17 runs (26 atoms): 483 to 1,073 s each on 32 vCPUs (AMD EPYC, Intel Xeon).", "def2-TZVPD single points in PySCF, in four functionals in SMD water, and in ωB97M-V also in C-PCM and a vacuum, 20 runs (26 atoms): 602 to 994 s each on 8 vCPUs (AMD EPYC, Intel Xeon).", "search by a learned potential (OrbMol-v2) plus a model of solvation, 6 runs (11 to 26 atoms): 94 to 809 s each on 16 vCPUs (AMD EPYC, Intel Xeon).", "relaxed scan of a bond by B3LYP-D4 in C-PCM water, in PySCF (26 atoms): 3,809 s on 8 vCPUs (Intel Xeon).", "relaxation of the lowest candidates by B3LYP-D4 in C-PCM water, in PySCF, 6 runs (3 to 15 atoms): 17 to 277 s each on 4 vCPUs (AMD EPYC, Intel Xeon).", "vibrations by B3LYP-D4 in C-PCM water, in PySCF, 5 runs (3 to 15 atoms): 7 to 371 s each on 4 vCPUs (AMD EPYC, Intel Xeon).", "def2-TZVPD single points in PySCF, in four functionals in SMD water, and in ωB97M-V also in C-PCM and a vacuum, 6 runs (3 to 15 atoms): 18 to 203 s each on 4 vCPUs (AMD EPYC, Intel Xeon).", "search by a learned potential (OrbMol-v2) plus a model of solvation, 2 runs (3 to 4 atoms): 10 to 60 s each on 4 vCPUs (AMD EPYC).", "vibrations by B3LYP-D4 in C-PCM water, in PySCF (12 atoms): 163 s on 16 vCPUs (AMD EPYC)."]}